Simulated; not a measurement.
{"formula": "ZrIr5", "space_group": "Cmmm", "property": "Bader charges", "method": {"name": "r²SCAN, with Bader's analysis of the density", "program": "our DFT code", "known_error": "In our tests on over 100 crystals, our DFT code's and VASP's mean charges of an element differed by 0.01 e in the median, and by about 0.3 e at most, in perchlorates, where our DFT code's match a calculation with all the electrons."}, "notes": ["Sites are numbered by element in the order of the structure's list, and are given only where an element's atoms differ by 0.05 e or more.", "A Bader charge is not an oxidation state: in a salt it's usually smaller, and in an alloy it also counts how the atoms share the space.", "Our own script averages the atoms' charges, and gives any maximum of the density on a bond between two like atoms of a non-metal or metalloid to those atoms.", "Electrons between the atoms, as in an electride, count as an atom's unless the density has a maximum there.", "The values leave out spin–orbit coupling."], "structure": {"cell": {"a": 3.913, "b": 11.87, "c": 3.904}, "sites": [["Zr", "2a", 0, 0, 0], ["Ir", "2c", 0.5, 0, 0.5], ["Ir", "4i", 0, 0.3326, 0], ["Ir", "4j", 0, 0.1724, 0.5]], "relaxed_in": "r²SCAN", "starting_structure": "a calculated one from the Alexandria database"}, "values": {"mean_charges_e": {"Zr": 1.86, "Ir": -0.37}, "charges_of_unlike_sites_e": {"Ir1": -0.57, "Ir2": -0.31, "Ir3": -0.33}, "mean_basin_volumes_Å3": {"Zr": 10.8, "Ir": 16.0}}, "ground_state": {"method": "r²SCAN", "program": "our DFT code", "energy_above_hull_meV_per_atom": 63, "magnetic_order": "none"}, "run_times": {"this_property": ["Our DFT code, r²SCAN single point with Bader charges (6 atoms, 972 k-points): 39 s on 4 vCPUs (Intel Xeon)."]}}